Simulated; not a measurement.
{"formula": "Sr4Se3S", "space_group": "P2/c", "property": "refractive index and optical absorption", "method": {"name": "r²SCAN+rVV10 by independent particles, moved to HSE06's gap, without excitons, local fields, phonons or spin–orbit coupling", "program": "dft", "known_error": "In our tests on 54 crystals with direct gaps over 1.2 eV, it missed the refractive index measured below the gap by 3% on average, while Abbe numbers were about a quarter too high, and absorption near the edge was often only half the measured."}, "notes": ["The onsets share the error of HSE06's gap. In our tests on 150 semiconductors to which it gave 1 to 4 eV, HSE06 missed the measured gap by 0.3 eV on average, and was up to about 1 eV too narrow in ionic ones.", "The remaining notes are on the crystal's structure and ground state.", "The gap in r²SCAN+rVV10 is typically 20 to 30% too narrow, by our tests."], "caution": "Some of these results are doubtful; see the notes after them.", "values": {"refractive_index_at_long_wavelengths": 2.15, "electronic_permittivity": 4.63, "refractive_index_at_589_nm": 2.25, "birefringence_at_long_wavelengths": 0.001, "birefringence_at_589_nm": 0.0, "abbe_number": 15, "onset_of_direct_absorption_at_1_per_μm_eV": 3.68, "onset_above_band_gap_eV": 0.56, "onset_of_direct_absorption_at_10_per_μm_eV": 3.83, "direct_absorption_at_589_nm_per_μm": 0, "efficiency_of_an_ideal_solar_cell_0.5_μm_thick_by_direct_absorption_percent": 0.6}, "structure": {"cell": {"a": 7.578, "b": 8.75, "c": 7.574, "beta": 109.48}, "sites": [["Sr", "4g", 0.2516, 0.1286, 0.0039], ["Sr", "4g", 0.2567, 0.3786, 0.4987], ["Se", "2e", 0, 0.1258, 0.25], ["Se", "2e", 0, 0.6242, 0.25], ["Se", "2f", 0.5, 0.8742, 0.25], ["S", "2f", 0.5, 0.3761, 0.25]], "relaxed_in": "r²SCAN+rVV10", "starting_structure": "a calculated one from the Alexandria database"}, "ground_state": {"method": "r²SCAN+rVV10", "program": "dft", "energy_above_hull_meV_per_atom": 5, "magnetic_order": "none"}, "notes_on_the_results": {"notes": ["Every transition is moved up by 0.50 eV, which makes the least direct gap 3.12 eV, as in HSE06. That is also its band gap.", "The transition across r²SCAN+rVV10's least direct gap, at Γ, is forbidden or nearly so: its Kane energy 2|p|²/m is under 0.01 eV. The first transition at that point whose mean Kane energy is 1 eV or more lies 0.57 eV higher.", "Direct absorption that is under 1 per μm, but can still matter in a thick piece, begins at the least direct gap of 3.12 eV.", "The polarisations' onsets lie close together: their spread, from where one reaches 1 per μm to where all do, is 0.02 eV.", "Up to 10 eV, the mean ε₂, smoothed by 0.1 eV, has peaks of 7.0 at 6.8 eV and 6.9 at 7.7 eV.", "Sunlight (AM1.5G) offers 1.3 mA/cm² above the band gap of 3.12 eV, of which a film 500 nm thick on a mirror, with no reflection at its front, absorbs 0.2. With only the radiative loss of a perfect absorber with that gap, a film's efficiency would be 0.6%.", "Spin–orbit coupling, which is left out, narrows the least direct gap by 0.12 eV, and may move the onsets by as much."]}, "run_times": {"this_property": ["HSE06 single point with band energies, 2 runs (16 atoms, 3×3×3 k-mesh): 25 s (bands at 1 k-point) and 27 s (bands at 3 k-points) on 16 vCPUs (AMD EPYC).", "r²SCAN+rVV10 single point with independent-particle optics (16 atoms, 40 k-points, 218 bands, k·p interpolation between the k-points): 3.6 min on 4 vCPUs (AMD EPYC).", "r²SCAN+rVV10 single point with independent-particle optics (16 atoms, 40 k-points, 1 k-point for the optics, 76 empty bands): 47 s on 4 vCPUs (AMD EPYC).", "Together these used 31 vCPU-minutes."]}}